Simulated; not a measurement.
{"formula": "Y5In4", "space_group": "P6_3/mcm", "property": "magnetic moments under pressure", "method": {"name": "r²SCAN, from cells of slightly less and more volume with the shape and atoms relaxed, at 0 K", "program": "dft", "known_error": "In our tests of r²SCAN on three strongly magnetic metals, the net moment's fall with pressure was within 12% of the measured one in two of them, but three times too small in YFe₂, and in 29 crystals whose d ln m/d ln V was 1 or more, another meta-GGA found no magnetic order in half, and typically differed by a factor of two in the rest."}, "caution": "The crystal's structure or ground state is in some doubt; see the notes after the results.", "structure": {"cell": {"a": 9.29, "c": 6.686}, "sites": [["Y", "4d", "1/3", "2/3", 0], ["Y", "6g", 0.2856, 0, 0.25], ["In", "2b", 0, 0, 0], ["In", "6g", 0.6252, 0, 0.25]], "relaxed_in": "r²SCAN", "starting_structure": "a calculated one from the Alexandria database"}, "values": {"log_moment_slope_with_log_volume": 0.9, "hydrostatic_bulk_modulus_GPa": 57.6}, "ground_state": {"method": "r²SCAN", "program": "dft", "energy_above_hull_meV_per_atom": 22, "magnetic_order": "ferromagnetic"}, "notes_on_the_results": {"notes": ["With 2% less and more volume (steps of 0.02 in ln V), and the shape and atoms relaxed, in the same magnetic order, the pressure changes by +1.20 and −1.10 GPa, which is a bulk modulus of 57.6 GPa. Each 1% of volume changes a by 0.28% and c by 0.45%.", "The integral of the spin density's size, which is 0.11 μB per atom, changes by −1.88% when squeezed and by +1.73% when stretched, so d ln m/d ln V is 0.90. The net moment changes by −0.013 and +0.013 μB per formula unit.", "The remaining notes are on the crystal's structure and ground state.", "DFT often gives a metal weak moments that the real one lacks, so this one's may not be real."]}, "run_times": {"this_property": ["r²SCAN relaxation in a fixed cell, 5 runs (18 atoms, 216 k-points, spin-polarised): from 33 s (1 step) to 2.6 min (3 steps) on 16 vCPUs, summing to 8.1 min."]}}